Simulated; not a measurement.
{"subject": "Diffusion of F as an interstitial along the coincidence interface of RuAl(110) with Ta-terminated WC-type TaN(0001)", "series": ["Interstitials diffusing along the coincidence interface of RuAl(110) with Ta-terminated WC-type TaN(0001), in which the moving element changes", "Diffusion of F as an interstitial along interfaces of RuAl (CsCl type), in which the liner or cap changes"], "method": "Plane-wave PAW r²SCAN, at a cutoff of 570 eV, with no spin–orbit coupling, zero-point energy, tunnelling or entropy. The periodic cell has 284 sites and one defect, 10.3 Å from its images. Its size is fixed, as are the atoms at its second interface, 13.0 Å away through the RuAl and 11.0 Å on the other side. The perfect crystal's cell has 128 sites, and meshes that are about as dense. A learned potential proposed the defect's forms and the hops between them, some of several atoms at once, from 4.5 Å into the RuAl, where heights are negative, to 1.0 Å beyond the interface. The guest wasn't tried on the sites of the TaN or inside that, where it may lie lower. An optimiser of ours then relaxed on r²SCAN's forces the forms that might be lowest, and the forms and saddles of the lowest routes, aiming at 0.03 eV/Å, on 3 k-points and with a Gaussian smearing of 0.25 eV. Those runs had no spin. Hops in which atoms pass from site to site in a ring round the cell, or that take an antisite about half its width from the rest of the defect, were left out. Each relaxed hop was traced from end to end, in steps that move no atom by more than about 1 Å, so a short one may have no points but its ends and its top. No frequencies were calculated. Each energy is a single point on 18 k-points, with a search for lower electronic states, extrapolated from a smearing of 0.15 eV. There the program solves a few k-points and interpolates to the rest, and the search's trials take a coarser mesh. The other methods are such single points on r²SCAN's deciding structures, on 18 k-points, scaled to their own volume of RuAl: PBEsol (510 eV, lengths × 0.9975) and RPBE (510 eV, lengths × 1.0131). Lengths, charges and moments are r²SCAN's. A route is a chain of hops that carries F on without end, at least partly along the named direction, and its migration barrier is its highest point over that defect's lowest form. Each migration barrier counts from the lowest state in its own cell, so where the interface binds the mover it can have a higher one than the crystal and still carry more.", "known_errors": "In random cases without a gap, a second search, twice as hard and on another potential, changed the easiest direction's value by 0.03 eV on average (2% of the mean value), and by over 0.1 eV in 4 of 32, and the other direction's by 0.02 eV on average (1% of the mean value), and by over 0.1 eV in 3 of 32. In tests, mostly of metals' grain boundaries, a new search in a cell of about twice the area changed the easiest direction's value by 0.15 eV on average (8% of the mean value), and by over 0.1 eV in 7 of 12, and the other direction's by 0.13 eV on average (6% of the mean value), and by over 0.1 eV in 3 of 11. One ordered boundary or interface at 0 K isn't a real one, which is more disordered and has many routes.", "lab_check": "This sort missed its lab check, of activation energies along wires' interfaces. Differences between liners or caps were off by 0.39 eV, or 128% of their measured size. Real liners and caps are often amorphous, and ours are crystals.", "clean_interface": {"method": "r²SCAN", "surface_cells_of_wire_and_partner": [6, 10], "angle_between_their_shortest_lattice_vectors_deg": 24.7, "wire_strain_percent": 0, "partner_principal_strains_percent": [1.6, -0.5], "wire_thickness_A": 13.0, "partner_thickness_A": 11.1, "wire_atoms_in_a_full_layer": 24, "wire_atoms_added_at_the_interface": 0, "wires_outer_layers": [{"atoms": 24, "spacing_from_the_partners_first_layer_A": 2.37}], "pairs_across_the_interface": {"Al-N": {"shortest_A": 3.94}, "Al-Ta": {"shortest_A": 2.65, "within_3.49_A": {"pairs_per_nm2": 17.2, "mean_A": 2.93}}, "Ru-N": {"shortest_A": 3.7}, "Ru-Ta": {"shortest_A": 2.45, "within_3.79_A": {"pairs_per_nm2": 31.8, "mean_A": 3.04}}}, "work_of_separation_J_m2": 5.07, "work_of_parting_one_layer_within_the_wire_J_m2": 4.23, "found_by": "learned potentials' searches over translations and the number of the wire's formula units, with the lowest forms relaxed in r²SCAN. The orientation and termination were chosen, and the interface was kept sharp."}, "in_the_perfect_crystal": [{"defect": "F as an interstitial", "searched": {"PET-MAD": {"starts": 23, "forms": 2, "paths": 60}, "r²SCAN": {"forms": 2, "paths": 11, "further_tops_looked_at": 5}}, "forms": [{"form": "A", "F": {"neighbours_A": {"Al": [1.89, 1.89], "Ru": [2.11, 2.11]}, "next_atom_beyond_those_A": 2.74, "Voronoi_volume_A3": 10.1, "Bader_charge_e": -0.96, "moment_muB": 0.0}, "over_the_lowest_form_eV": {"r²SCAN": 0.0}}, {"form": "B", "F": {"neighbours_A": {"Al": [1.85, 1.85], "Ru": [2.24, 2.26, 2.27, 2.29]}, "next_atom_beyond_those_A": 3.35, "Voronoi_volume_A3": 9.4, "Bader_charge_e": -0.96, "moment_muB": 0.0}, "over_the_lowest_form_eV": {"r²SCAN": 0.17}}], "main_hops": [{"hop": 1, "between_forms": ["A", "A"], "atoms_that_move_A": [["F", 2.98], ["Ru", 0.9]], "F_at_the_top": {"neighbours_A": {"Al": [1.87, 2.25, 2.28], "Ru": [2.09, 2.09]}, "next_atom_beyond_those_A": 2.63, "Voronoi_volume_A3": 10.2, "Bader_charge_e": -0.96, "moment_muB": 0.0}, "top_over_its_two_ends_eV": {"r²SCAN": [0.12, 0.12]}, "top_over_the_lowest_form_eV": {"r²SCAN": 0.12}}], "lowest_route_in_any_direction": {"hops_in_a_repeat": 2, "repeat_A": 2.98, "highest_hop": 1, "migration_barrier_eV": {"r²SCAN": 0.12, "PBEsol": 0.12, "RPBE": 0.1}}}], "at_the_interface": [{"defect": "F as an interstitial", "searched": {"PET-MAD": {"starts": 224, "forms": 64, "paths": 249}, "r²SCAN": {"forms": 7, "paths": 4}}, "forms": [{"form": "A", "F": {"height_A": 0.79, "neighbours_A": {"Ta": [2.0, 2.01, 2.04]}, "next_atom_beyond_those_A": 2.36, "Voronoi_volume_A3": 10.9, "Bader_charge_e": -0.84}, "over_the_lowest_form_eV": {"r²SCAN": 0.0}}, {"form": "B", "F": {"height_A": 0.81, "neighbours_A": {"Ta": [2.03, 2.03, 2.03]}, "next_atom_beyond_those_A": 2.5, "Voronoi_volume_A3": 11.2, "Bader_charge_e": -0.83}, "over_the_lowest_form_eV": {"r²SCAN": 0.01}}, {"form": "C", "F": {"height_A": 0.15, "neighbours_A": {"Al": [1.8], "Ta": [2.07, 2.11, 2.11]}, "next_atom_beyond_those_A": 2.56, "Voronoi_volume_A3": 11.1, "Bader_charge_e": -0.92}, "over_the_lowest_form_eV": {"r²SCAN": 0.25}}, {"form": "D", "F": {"height_A": 0.08, "neighbours_A": {"Al": [1.83], "Ta": [2.09, 2.11, 2.18]}, "next_atom_beyond_those_A": 2.51, "Voronoi_volume_A3": 10.9, "Bader_charge_e": -0.93}, "over_the_lowest_form_eV": {"r²SCAN": 0.29}}, {"form": "E", "F": {"height_A": 0.6, "neighbours_A": {"Ta": [2.04, 2.05, 2.05], "Ru": [2.27]}, "next_atom_beyond_those_A": 2.58, "Voronoi_volume_A3": 11.1, "Bader_charge_e": -0.84}, "over_the_lowest_form_eV": {"r²SCAN": 0.64}}, {"form": "F", "F": {"height_A": -0.81, "neighbours_A": {"Al": [1.79], "Ru": [2.1, 2.21], "Ta": [2.2]}, "next_atom_beyond_those_A": 2.65, "Voronoi_volume_A3": 11.3, "Bader_charge_e": -0.92}, "over_the_lowest_form_eV": {"r²SCAN": 1.07}}], "main_hops": [{"hop": 1, "between_forms": ["F", "C"], "atoms_that_move_A": [["F", 1.54]], "F_at_the_top": {"height_A": -0.48, "neighbours_A": {"Al": [1.77], "Ta": [2.11], "Ru": [2.25, 2.27]}, "next_atom_beyond_those_A": 2.57, "Voronoi_volume_A3": 11.7, "Bader_charge_e": -0.92}, "top_over_its_two_ends_eV": {"r²SCAN": [0.13, 0.95]}, "top_over_the_lowest_form_eV": {"r²SCAN": 1.2}}, {"hop": 2, "between_forms": ["F", "D"], "atoms_that_move_A": [["F", 2.11]], "F_at_the_top": {"height_A": -0.97, "neighbours_A": {"Al": [1.81], "Ru": [2.14, 2.16]}, "next_atom_beyond_those_A": 2.51, "Voronoi_volume_A3": 11.2, "Bader_charge_e": -0.94}, "top_over_its_two_ends_eV": {"r²SCAN": [0.38, 1.16]}, "top_over_the_lowest_form_eV": {"r²SCAN": 1.45}}, {"hop": 3, "between_forms": ["D", "E"], "atoms_that_move_A": [["F", 1.7]], "F_at_the_top": {"height_A": 0.17, "neighbours_A": {"Ta": [2.01, 2.06], "Ru": [2.13], "Al": [2.21]}, "next_atom_beyond_those_A": 2.65, "Voronoi_volume_A3": 11.0, "Bader_charge_e": -0.89}, "top_over_its_two_ends_eV": {"r²SCAN": [1.22, 0.87]}, "top_over_the_lowest_form_eV": {"r²SCAN": 1.51}}, {"hop": 4, "between_forms": ["E", "C"], "atoms_that_move_A": [["F", 1.83]], "F_at_the_top": {"height_A": -0.01, "neighbours_A": {"Al": [1.88], "Ta": [2.07, 2.1], "Ru": [2.2]}, "next_atom_beyond_those_A": 2.62, "Voronoi_volume_A3": 10.9, "Bader_charge_e": -0.95}, "top_over_its_two_ends_eV": {"r²SCAN": [0.88, 1.26]}, "top_over_the_lowest_form_eV": {"r²SCAN": 1.52}}], "lowest_route_along_[001]": {"hops_in_a_repeat": 4, "repeat_A": {"[001]": 2.98, "[1-10]": 4.22}, "highest_hop": 4, "migration_barrier_eV": {"r²SCAN": 1.52, "PBEsol": 1.38, "RPBE": 1.4}}, "lowest_route_along_[1-10]": {"hops_in_a_repeat": 4, "repeat_A": {"[001]": 2.98, "[1-10]": 4.22}, "highest_hop": 4, "migration_barrier_eV": {"r²SCAN": 1.52, "PBEsol": 1.38, "RPBE": 1.4}}}], "result": {"in the perfect crystal": {"migration_barrier_eV": {"r²SCAN": 0.12, "PBEsol": 0.12, "RPBE": 0.1}}, "along [001]": {"migration_barrier_eV": {"r²SCAN": 1.52, "PBEsol": 1.38, "RPBE": 1.4}}, "along [1-10]": {"migration_barrier_eV": {"r²SCAN": 1.52, "PBEsol": 1.38, "RPBE": 1.4}}, "segregation_energy_eV_negative_if_bound": {"r²SCAN": -2.07, "PBEsol": -2.09, "RPBE": -1.97}, "easiest_top_over_the_lowest_state_in_the_perfect_crystal_eV": {"r²SCAN": -0.55, "PBEsol": -0.71, "RPBE": -0.56}, "easiest_direction_less_the_perfect_crystal_eV": {"r²SCAN": 1.4, "PBEsol": 1.26, "RPBE": 1.3}, "agreement": "The methods agree on the sign. In r²SCAN, PBEsol and RPBE the migration barrier is higher along the interface. They span 0.14 eV, or 10% of the largest.", "with_the_segregation_energy_counted": {"about": "That difference plus the segregation energy is the change in the activation energy of the flux that this defect carries, while it's dilute and in equilibrium with the perfect crystal. A strongly bound one soon fills its sites, and then gains less. Another defect may carry more.", "easiest_direction_less_the_perfect_crystal_eV": {"r²SCAN": -0.67, "PBEsol": -0.83, "RPBE": -0.66}, "agreement": "The methods agree on the sign. In r²SCAN, PBEsol and RPBE that flux has a lower activation energy along the interface. They span 0.17 eV, or 20% of the largest."}, "log10_rates": {"about": "The common logarithm of (kT/h) exp(−E/kT), per second, with that migration barrier as E. The prefactor is assumed, and entropies and correlation are left out, so it may be off by a few powers of ten. It's for a defect that is already there.", "at_100_C": {"easiest direction": {"r²SCAN": -7.6, "PBEsol": -5.7, "RPBE": -6.0, "spread": 1.9}, "perfect crystal": {"r²SCAN": 11.3, "PBEsol": 11.3, "RPBE": 11.5, "spread": 0.2}}, "at_400_C": {"easiest direction": {"r²SCAN": 1.8, "PBEsol": 2.8, "RPBE": 2.7, "spread": 1.0}, "perfect crystal": {"r²SCAN": 12.2, "PBEsol": 12.2, "RPBE": 12.4, "spread": 0.2}}}}, "structures": {"of": "F as an interstitial, at the interface, relaxed in r²SCAN", "cell_A": [[5.9655, 8.4365, 0.0], [-11.931, 8.4365, 0.0], [0.6049, -0.4314, 24.0188]], "interface_at_z_A": 12.01, "symbols": "Ru Al Ru Al Ru Al Ru Al Ru Al Ru Al N N N N N N N N N N Ta Ta Ta Ta Ta Ta Ta Ta Ta Ta Ru Al Ru Al Ru Al Ru Al Ru Al Ru Al N N N N N N N N N N Ta Ta Ta Ta Ta Ta Ta Ta Ta Ta Ru Al Ru Al Ru Al Ru Al Ru Al Ru Al Ru Al Ru Al Ru Al Ru Al Ru Al Ru Al Ru Al Ru Al Ru Al Ru Al Ru Al Ru Al Ru Al Ru Al Ru Al Ru Al Ru Al Ru Al Ru Al Ru Al Ru Al Ru Al Ru Al Ru Al Ta Ta Ta Ta Ta Ta Ta Ta Ta Ta N N N N N N N N N N Ta Ta Ta Ta Ta Ta Ta Ta Ta Ta N N N N N N N N N N Ta Ta Ta Ta Ta Ta Ta Ta Ta Ta Ru Al Ru Al Ru Al Ru Al Ru Al Ru Al Ru Al Ru Al Ru Al Ru Al Ru Al Ru Al Ru Al Ru Al Ru Al Ru Al Ru Al Ru Al Ru Al Ru Al Ru Al Ru Al Ru Al Ru Al Ru Al Ru Al Ru Al Ru Al Ru Al Ru Al Ta Ta Ta Ta Ta Ta Ta Ta Ta Ta N N N N N N N N N N Ta Ta Ta Ta Ta Ta Ta Ta Ta Ta N N N N N N N N N N Ta Ta Ta Ta Ta Ta Ta Ta Ta Ta F", "lowest_form_A": [[-9.37, 7.98, 0.03], [-7.83, 10.12, 0.5], [-2.6, 7.62, 24.01], [-4.74, 5.96, 0.29], [-6.54, 7.94, 0.08], [-7.87, 5.76, 0.23], [-3.02, 3.96, 0.14], [-1.65, 6.1, 0.28], [2.67, 3.87, 0.05], [1.2, 1.73, 0.28], [-0.2, 3.88, 0.05], [-1.74, 1.77, 0.51], [2.99, 4.18, 20.41], [0.58, 5.85, 20.42], [-1.83, 7.57, 20.38], [-7.12, 5.09, 20.33], [-9.5, 6.76, 20.38], [0.29, 2.91, 20.41], [-2.12, 4.57, 20.39], [-4.45, 6.33, 20.36], [-6.8, 8.03, 20.37], [-9.22, 9.69, 20.4], [2.0, 2.8, 21.87], [-0.46, 4.38, 21.86], [-2.8, 6.12, 21.86], [-5.07, 7.92, 21.83], [-7.5, 9.58, 21.88], [-0.7, 1.5, 21.91], [-3.19, 3.16, 21.86], [-5.48, 4.96, 21.84], [-7.74, 6.66, 21.81], [-10.17, 8.26, 21.85], [-6.39, 12.2, 0.03], [-4.85, 14.34, 0.5], [0.38, 11.84, 24.01], [-1.76, 10.18, 0.29], [-3.55, 12.16, 0.08], [-4.89, 9.98, 0.23], [-0.04, 8.18, 0.14], [1.33, 10.32, 0.28], [5.66, 8.09, 0.05], [4.18, 5.95, 0.28], [2.78, 8.1, 0.05], [1.24, 5.99, 0.51], [5.98, 8.4, 20.41], [3.56, 10.07, 20.42], [1.15, 11.79, 20.38], [-4.14, 9.3, 20.33], [-6.51, 10.98, 20.38], [3.27, 7.13, 20.41], [0.86, 8.79, 20.39], [-1.47, 10.55, 20.36], [-3.82, 12.25, 20.37], [-6.24, 13.91, 20.4], [4.99, 7.02, 21.87], [2.52, 8.59, 21.86], [0.18, 10.34, 21.86], [-2.09, 12.14, 21.83], [-4.52, 13.8, 21.88], [2.28, 5.71, 21.91], [-0.21, 7.38, 21.86], [-2.5, 9.18, 21.84], [-4.76, 10.88, 21.81], [-7.19, 12.48, 21.85], [-9.31, 10.16, 2.39], [-10.76, 8.02, 2.33], [-6.28, 5.93, 2.28], [-4.77, 8.02, 2.26], [-6.26, 10.12, 2.33], [-7.82, 8.03, 2.36], [-3.24, 5.97, 2.32], [-4.74, 3.88, 2.28], [-0.24, 1.74, 2.41], [1.21, 3.88, 2.35], [-0.29, 5.99, 2.38], [-1.72, 3.86, 2.39], [2.69, 3.84, 4.45], [1.19, 1.74, 4.53], [-6.25, 8.04, 4.4], [-7.74, 5.93, 4.44], [-9.26, 8.04, 4.42], [-7.75, 10.15, 4.45], [-3.26, 8.05, 4.4], [-4.76, 5.94, 4.42], [-0.28, 3.86, 4.48], [-1.77, 1.75, 4.51], [-3.26, 3.85, 4.45], [-1.78, 5.96, 4.5], [-0.3, 1.75, 6.61], [1.2, 3.85, 6.56], [-6.25, 10.16, 6.55], [-7.74, 8.04, 6.47], [-9.22, 10.18, 6.57], [-10.73, 8.07, 6.54], [-6.25, 5.92, 6.54], [-4.75, 8.04, 6.5], [-0.28, 5.96, 6.62], [-1.78, 3.85, 6.6], [-3.28, 5.94, 6.58], [-4.76, 3.82, 6.54], [-0.26, 3.87, 8.72], [-1.76, 1.77, 8.76], [-9.19, 8.05, 8.59], [-7.72, 10.2, 8.66], [2.7, 3.89, 8.66], [1.26, 1.76, 8.65], [-6.28, 8.04, 8.57], [-7.75, 5.9, 8.65], [-3.3, 3.83, 8.74], [-1.79, 5.91, 8.75], [-3.27, 8.0, 8.65], [-4.82, 5.91, 8.63], [-0.22, 5.94, 11.04], [-1.76, 3.85, 10.74], [-9.16, 10.25, 10.94], [-10.66, 8.1, 10.51], [-0.04, 1.86, 10.91], [1.34, 4.0, 10.76], [-6.27, 10.17, 10.96], [-7.7, 8.05, 10.57], [-3.55, 5.82, 10.94], [-4.88, 3.64, 10.78], [-6.38, 5.89, 10.96], [-4.84, 8.01, 10.5], [1.91, 2.69, 13.2], [-0.42, 4.43, 13.21], [-2.67, 6.24, 13.21], [-5.08, 7.9, 13.14], [-7.41, 9.76, 13.18], [-0.85, 1.49, 13.2], [-3.1, 3.26, 13.22], [-5.29, 4.95, 13.23], [-7.69, 6.34, 13.15], [-10.5, 8.27, 13.18], [2.95, 4.18, 14.65], [0.55, 5.87, 14.69], [-4.73, 3.38, 14.72], [-7.09, 5.04, 14.67], [-6.53, 10.97, 14.65], [0.25, 2.89, 14.68], [-2.07, 4.63, 14.7], [-4.4, 6.33, 14.66], [-6.78, 8.01, 14.62], [-9.28, 9.7, 14.66], [1.98, 2.78, 16.09], [-0.4, 4.46, 16.1], [-2.76, 6.18, 16.1], [-5.14, 7.88, 16.05], [-7.55, 9.54, 16.06], [-0.72, 1.51, 16.1], [-3.07, 3.22, 16.11], [-5.44, 4.92, 16.09], [-7.84, 6.61, 16.05], [-10.25, 8.27, 16.06], [2.98, 4.19, 17.53], [0.59, 5.87, 17.55], [-1.78, 7.58, 17.54], [-7.14, 5.06, 17.5], [-6.55, 10.96, 17.51], [0.29, 2.91, 17.54], [-2.08, 4.61, 17.54], [-4.46, 6.33, 17.52], [-6.84, 8.02, 17.49], [-9.24, 9.68, 17.52], [1.99, 2.78, 18.98], [-0.41, 4.46, 18.98], [-2.78, 6.16, 18.97], [-5.15, 7.88, 18.94], [-7.54, 9.56, 18.96], [-0.7, 1.51, 19.0], [-3.09, 3.19, 18.98], [-5.45, 4.92, 18.96], [-7.83, 6.62, 18.93], [-10.23, 8.28, 18.96], [-6.32, 14.38, 2.39], [-7.77, 12.24, 2.33], [-3.3, 10.15, 2.28], [-1.79, 12.24, 2.26], [-3.28, 14.33, 2.33], [-4.83, 12.25, 2.36], [-0.26, 10.19, 2.32], [-1.75, 8.1, 2.28], [2.74, 5.96, 2.41], [4.19, 8.1, 2.35], [2.7, 10.21, 2.38], [1.27, 8.08, 2.39], [5.67, 8.06, 4.45], [4.18, 5.96, 4.53], [-3.26, 12.26, 4.4], [-4.76, 10.15, 4.44], [-6.28, 12.26, 4.43], [-4.77, 14.37, 4.45], [-0.28, 12.27, 4.4], [-1.78, 10.16, 4.43], [2.7, 8.08, 4.48], [1.21, 5.96, 4.51], [-0.28, 8.07, 4.45], [1.2, 10.18, 4.5], [2.69, 5.97, 6.62], [4.19, 8.07, 6.56], [-3.27, 14.37, 6.55], [-4.76, 12.26, 6.48], [-6.24, 14.4, 6.57], [-7.74, 12.29, 6.54], [-3.27, 10.15, 6.54], [-1.78, 12.26, 6.52], [2.7, 10.18, 6.62], [1.2, 8.07, 6.6], [-0.3, 10.15, 6.58], [-1.78, 8.04, 6.54], [2.73, 8.09, 8.73], [1.22, 6.0, 8.76], [-6.2, 12.27, 8.62], [-4.75, 14.41, 8.67], [5.69, 8.09, 8.67], [4.25, 5.97, 8.66], [-3.33, 12.25, 8.61], [-4.76, 10.12, 8.66], [-0.32, 8.05, 8.74], [1.19, 10.13, 8.74], [-0.29, 12.22, 8.66], [-1.85, 10.13, 8.64], [2.76, 10.15, 11.04], [1.22, 8.08, 10.74], [-6.16, 14.42, 10.98], [-7.69, 12.32, 10.52], [2.95, 6.08, 10.92], [4.33, 8.22, 10.77], [-3.29, 14.35, 10.94], [-4.76, 12.26, 10.73], [-0.57, 10.05, 10.94], [-1.9, 7.86, 10.78], [-3.4, 10.07, 10.99], [-1.85, 12.22, 10.5], [4.86, 6.91, 13.22], [2.56, 8.64, 13.21], [0.31, 10.43, 13.21], [-2.12, 12.05, 13.15], [-4.56, 13.79, 13.17], [2.15, 5.69, 13.21], [-0.11, 7.48, 13.22], [-2.36, 9.17, 13.23], [-4.75, 10.81, 13.19], [-7.26, 12.52, 13.14], [5.9, 8.4, 14.68], [3.52, 10.09, 14.7], [-1.75, 7.61, 14.72], [-4.11, 9.3, 14.65], [-3.61, 15.13, 14.65], [3.23, 7.1, 14.69], [0.91, 8.84, 14.7], [-1.42, 10.54, 14.67], [-3.85, 12.23, 14.64], [-6.28, 13.89, 14.65], [4.95, 6.99, 16.1], [2.58, 8.68, 16.11], [0.22, 10.4, 16.1], [-2.16, 12.09, 16.06], [-4.57, 13.76, 16.07], [2.27, 5.72, 16.1], [-0.09, 7.43, 16.11], [-2.46, 9.14, 16.09], [-4.85, 10.83, 16.07], [-7.26, 12.49, 16.07], [5.96, 8.4, 17.54], [3.58, 10.09, 17.55], [1.2, 11.8, 17.54], [-4.16, 9.28, 17.51], [-3.57, 15.18, 17.5], [3.27, 7.13, 17.55], [0.9, 8.83, 17.55], [-1.47, 10.54, 17.52], [-3.86, 12.24, 17.51], [-6.26, 13.9, 17.52], [4.97, 7.0, 18.98], [2.58, 8.68, 18.99], [0.2, 10.38, 18.97], [-2.16, 12.1, 18.94], [-4.55, 13.78, 18.97], [2.28, 5.72, 19.0], [-0.11, 7.41, 18.98], [-2.47, 9.14, 18.96], [-4.85, 10.83, 18.94], [-7.25, 12.5, 18.96], [-8.5, 8.12, 12.8]], "top_of_the_easiest_route_A": [[-9.37, 7.98, 0.03], [-7.83, 10.12, 0.5], [-2.6, 7.62, 24.01], [-4.74, 5.96, 0.29], [-6.54, 7.94, 0.08], [-7.87, 5.76, 0.23], [-3.02, 3.96, 0.14], [-1.65, 6.1, 0.28], [2.67, 3.87, 0.05], [1.2, 1.73, 0.28], [-0.2, 3.88, 0.05], [-1.74, 1.77, 0.51], [2.99, 4.18, 20.41], [0.58, 5.85, 20.42], [-1.83, 7.57, 20.38], [-7.12, 5.09, 20.33], [-9.5, 6.76, 20.38], [0.29, 2.91, 20.41], [-2.12, 4.57, 20.39], [-4.45, 6.33, 20.36], [-6.8, 8.03, 20.37], [-9.22, 9.69, 20.4], [2.0, 2.8, 21.87], [-0.46, 4.38, 21.86], [-2.8, 6.12, 21.86], [-5.07, 7.92, 21.83], [-7.5, 9.58, 21.88], [-0.7, 1.5, 21.91], [-3.19, 3.16, 21.86], [-5.48, 4.96, 21.84], [-7.74, 6.66, 21.81], [-10.17, 8.26, 21.85], [-6.39, 12.2, 0.03], [-4.85, 14.34, 0.5], [0.38, 11.84, 24.01], [-1.76, 10.18, 0.29], [-3.55, 12.16, 0.08], [-4.89, 9.98, 0.23], [-0.04, 8.18, 0.14], [1.33, 10.32, 0.28], [5.66, 8.09, 0.05], [4.18, 5.95, 0.28], [2.78, 8.1, 0.05], [1.24, 5.99, 0.51], [5.98, 8.4, 20.41], [3.56, 10.07, 20.42], [1.15, 11.79, 20.38], [-4.14, 9.3, 20.33], [-6.51, 10.98, 20.38], [3.27, 7.13, 20.41], [0.86, 8.79, 20.39], [-1.47, 10.55, 20.36], [-3.82, 12.25, 20.37], [-6.24, 13.91, 20.4], [4.99, 7.02, 21.87], [2.52, 8.59, 21.86], [0.18, 10.34, 21.86], [-2.09, 12.14, 21.83], [-4.52, 13.8, 21.88], [2.28, 5.71, 21.91], [-0.21, 7.38, 21.86], [-2.5, 9.18, 21.84], [-4.76, 10.88, 21.81], [-7.19, 12.48, 21.85], [-9.31, 10.18, 2.39], [-10.76, 8.03, 2.33], [-6.28, 5.95, 2.28], [-4.77, 8.03, 2.26], [-6.26, 10.13, 2.33], [-7.82, 8.04, 2.36], [-3.24, 5.99, 2.31], [-4.74, 3.89, 2.28], [-0.24, 1.75, 2.41], [1.21, 3.89, 2.35], [-0.29, 6.0, 2.38], [-1.72, 3.88, 2.38], [2.7, 3.86, 4.45], [1.19, 1.76, 4.53], [-6.25, 8.06, 4.4], [-7.75, 5.96, 4.43], [-9.26, 8.07, 4.43], [-7.75, 10.17, 4.46], [-3.27, 8.08, 4.4], [-4.76, 5.97, 4.42], [-0.28, 3.88, 4.47], [-1.77, 1.77, 4.5], [-3.26, 3.88, 4.44], [-1.78, 5.99, 4.49], [-0.29, 1.78, 6.62], [1.21, 3.88, 6.55], [-6.26, 10.19, 6.55], [-7.76, 8.08, 6.48], [-9.22, 10.21, 6.58], [-10.72, 8.1, 6.55], [-6.27, 5.96, 6.52], [-4.77, 8.08, 6.51], [-0.28, 6.0, 6.61], [-1.78, 3.89, 6.58], [-3.28, 5.98, 6.57], [-4.75, 3.86, 6.52], [-0.24, 3.9, 8.69], [-1.76, 1.81, 8.76], [-9.18, 8.09, 8.63], [-7.73, 10.24, 8.68], [2.7, 3.91, 8.66], [1.27, 1.78, 8.66], [-6.32, 8.1, 8.6], [-7.77, 5.96, 8.65], [-3.29, 3.89, 8.73], [-1.76, 5.98, 8.72], [-3.27, 8.07, 8.64], [-4.86, 5.97, 8.6], [-0.21, 5.98, 11.03], [-1.7, 3.89, 10.7], [-9.13, 10.23, 10.99], [-10.68, 8.13, 10.53], [-0.03, 1.88, 10.92], [1.34, 4.02, 10.77], [-6.26, 10.25, 10.98], [-7.73, 8.1, 10.74], [-3.48, 6.08, 10.74], [-4.98, 3.68, 10.54], [-6.35, 5.94, 10.92], [-4.86, 8.12, 10.49], [1.92, 2.69, 13.21], [-0.44, 4.39, 13.21], [-2.66, 6.27, 13.17], [-5.14, 7.87, 13.15], [-7.54, 9.57, 13.18], [-0.76, 1.42, 13.23], [-2.97, 3.09, 13.29], [-5.51, 5.04, 13.27], [-7.81, 6.62, 13.19], [-10.24, 8.25, 13.16], [2.96, 4.16, 14.66], [0.55, 5.86, 14.68], [-4.72, 3.36, 14.69], [-7.13, 5.08, 14.66], [-6.55, 10.94, 14.64], [0.27, 2.87, 14.69], [-2.06, 4.61, 14.7], [-4.43, 6.34, 14.66], [-6.84, 8.02, 14.65], [-9.25, 9.66, 14.66], [1.98, 2.77, 16.09], [-0.4, 4.45, 16.1], [-2.77, 6.17, 16.08], [-5.15, 7.88, 16.06], [-7.55, 9.54, 16.08], [-0.7, 1.49, 16.11], [-3.07, 3.2, 16.12], [-5.44, 4.91, 16.09], [-7.84, 6.61, 16.07], [-10.24, 8.26, 16.07], [2.98, 4.18, 17.54], [0.6, 5.86, 17.55], [-1.79, 7.57, 17.53], [-7.14, 5.06, 17.51], [-6.55, 10.95, 17.51], [0.3, 2.9, 17.55], [-2.09, 4.61, 17.54], [-4.46, 6.32, 17.51], [-6.84, 8.01, 17.51], [-9.24, 9.67, 17.53], [1.99, 2.78, 18.98], [-0.41, 4.46, 18.98], [-2.78, 6.16, 18.97], [-5.14, 7.88, 18.94], [-7.53, 9.56, 18.97], [-0.7, 1.5, 19.0], [-3.09, 3.19, 18.98], [-5.45, 4.92, 18.95], [-7.83, 6.61, 18.94], [-10.23, 8.28, 18.97], [-6.33, 14.4, 2.39], [-7.77, 12.25, 2.33], [-3.3, 10.16, 2.28], [-1.79, 12.25, 2.26], [-3.28, 14.35, 2.33], [-4.84, 12.26, 2.35], [-0.26, 10.2, 2.31], [-1.76, 8.11, 2.28], [2.74, 5.97, 2.41], [4.2, 8.11, 2.35], [2.7, 10.22, 2.38], [1.27, 8.09, 2.38], [5.68, 8.08, 4.46], [4.18, 5.98, 4.53], [-3.28, 12.28, 4.38], [-4.77, 10.17, 4.44], [-6.28, 12.29, 4.43], [-4.77, 14.39, 4.45], [-0.29, 12.3, 4.39], [-1.78, 10.18, 4.42], [2.7, 8.1, 4.47], [1.21, 5.99, 4.5], [-0.28, 8.09, 4.44], [1.2, 10.2, 4.49], [2.69, 6.0, 6.62], [4.19, 8.1, 6.57], [-3.28, 14.41, 6.55], [-4.77, 12.3, 6.47], [-6.24, 14.43, 6.58], [-7.74, 12.32, 6.55], [-3.28, 10.18, 6.53], [-1.81, 12.3, 6.47], [2.7, 10.22, 6.61], [1.21, 8.11, 6.59], [-0.3, 10.19, 6.56], [-1.78, 8.08, 6.54], [2.73, 8.11, 8.72], [1.22, 6.03, 8.76], [-6.2, 12.31, 8.62], [-4.74, 14.46, 8.68], [5.68, 8.13, 8.67], [4.26, 6.0, 8.66], [-3.34, 12.31, 8.6], [-4.77, 10.17, 8.65], [-0.3, 8.11, 8.72], [1.21, 10.17, 8.7], [-0.34, 12.27, 8.57], [-1.86, 10.18, 8.62], [2.79, 10.19, 11.06], [1.21, 8.13, 10.75], [-6.15, 14.44, 10.99], [-7.7, 12.36, 10.53], [2.94, 6.11, 10.92], [4.33, 8.24, 10.78], [-3.28, 14.45, 10.98], [-4.74, 12.31, 10.73], [-0.55, 10.15, 10.9], [-1.84, 7.95, 10.75], [-3.37, 10.13, 10.97], [-1.85, 12.3, 10.49], [4.9, 6.89, 13.21], [2.57, 8.6, 13.22], [0.27, 10.36, 13.22], [-2.14, 12.11, 13.14], [-4.56, 13.78, 13.18], [2.17, 5.67, 13.21], [-0.12, 7.46, 13.22], [-2.39, 9.18, 13.22], [-4.81, 10.82, 13.17], [-7.27, 12.47, 13.15], [5.96, 8.36, 14.67], [3.56, 10.04, 14.72], [-1.77, 7.59, 14.71], [-4.13, 9.29, 14.64], [-3.57, 15.16, 14.65], [3.24, 7.08, 14.69], [0.92, 8.82, 14.71], [-1.44, 10.55, 14.65], [-3.85, 12.23, 14.64], [-6.27, 13.88, 14.66], [4.96, 6.98, 16.1], [2.58, 8.66, 16.11], [0.22, 10.39, 16.09], [-2.16, 12.09, 16.06], [-4.56, 13.76, 16.07], [2.27, 5.71, 16.1], [-0.1, 7.42, 16.11], [-2.47, 9.13, 16.08], [-4.86, 10.82, 16.06], [-7.26, 12.48, 16.07], [5.97, 8.4, 17.54], [3.58, 10.07, 17.55], [1.2, 11.79, 17.53], [-4.16, 9.28, 17.5], [-3.57, 15.17, 17.52], [3.28, 7.12, 17.55], [0.9, 8.82, 17.54], [-1.48, 10.54, 17.51], [-3.86, 12.23, 17.51], [-6.25, 13.89, 17.53], [4.97, 7.0, 18.98], [2.58, 8.67, 18.99], [0.2, 10.38, 18.97], [-2.16, 12.1, 18.94], [-4.55, 13.78, 18.97], [2.28, 5.72, 19.0], [-0.11, 7.41, 18.98], [-2.47, 9.13, 18.95], [-4.85, 10.83, 18.94], [-7.25, 12.5, 18.97], [-4.02, 4.36, 12.0]]}, "run_times": ["search for forms and paths on the learned potential PET-MAD (285 atoms): 4,479 s on 16 vCPUs (AMD EPYC).", "force constants on the learned potential PET-MAD, from which DFT's optimiser starts, 6 runs (285 atoms): 109 to 349 s each on 8 vCPUs (AMD EPYC).", "r²SCAN relaxations of forms, paths and saddles in the DFT code, 7 runs (285 atoms): 23 to 142 s each on one H100.", "search for forms and paths on the learned potential PET-MAD, 17 runs (129 to 285 atoms): 2 to 2,320 s each on 8 vCPUs (AMD EPYC, Intel Xeon).", "r²SCAN single point, with a search for lower electronic states, in the DFT code, 14 runs (129 to 285 atoms): 78 to 139 s each on one H100.", "PBEsol stresses of the perfect crystal, for its lattice, in the DFT code (2 atoms): 5 s on 16 vCPUs (AMD EPYC).", "PBEsol single point, with a search for lower electronic states, in the DFT code, 7 runs (129 to 285 atoms): 24 to 57 s each on one H100.", "RPBE stresses of the perfect crystal, for its lattice, in the DFT code (2 atoms): 5 s on 16 vCPUs (AMD EPYC).", "RPBE single point, with a search for lower electronic states, in the DFT code, 7 runs (129 to 285 atoms): 24 to 72 s each on one H100.", "r²SCAN relaxations of forms, paths and saddles in the DFT code, 24 runs (129 atoms): 36 to 2,987 s each on 8 vCPUs (AMD EPYC, AMD EPYC 9755, Intel Xeon, Intel Xeon 6975P-C).", "r²SCAN single point, with a search for lower electronic states, in the DFT code (128 atoms): 607 s on 16 vCPUs (Intel Xeon).", "PBEsol single point, with a search for lower electronic states, in the DFT code (128 atoms): 121 s on 16 vCPUs (AMD EPYC).", "RPBE single point, with a search for lower electronic states, in the DFT code (128 atoms): 146 s on 16 vCPUs (AMD EPYC)."]}